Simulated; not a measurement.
{"formula": "MnPd2Te3", "space_group": "C2/m", "property": "altermagnetism and spin splitting", "method": {"name": "r²SCAN", "program": "dft", "known_error": "Its classing of a given order agreed with a second analysis for all 137 antiferromagnets in our tests, so it is as sure as the calculated order and structure."}, "notes": ["The values leave out spin–orbit coupling.", "The remaining notes are on the crystal's structure and ground state.", "r²SCAN can give a metal moments that are too large, or that the real one lacks, and can choose the wrong order."], "structure": {"cell": {"a": 20.056, "b": 4.084, "c": 7.142, "beta": 94.17}, "sites": [["Mn", "4i", 0.1473, 0, 0.0483], ["Pd", "4i", 0.2126, 0, 0.4114], ["Pd", "4i", 0.4564, 0, 0.8316], ["Te", "4i", 0.0812, 0, 0.3785], ["Te", "4i", 0.2498, 0, 0.7904], ["Te", "4i", 0.4099, 0, 0.1683]], "relaxed_in": "r²SCAN", "starting_structure": "a calculated one from the Alexandria database"}, "values": {"is_altermagnet": false, "largest_spin_moment_within_a_sphere_μB": 4.01}, "ground_state": {"method": "r²SCAN", "program": "dft", "energy_above_hull_meV_per_atom": 130, "magnetic_order": "antiferromagnetic"}, "notes_on_the_results": {"notes": ["In the calculated order, spins are parallel out to 5.90 Å, and opposed in all of the Mn–Mn pairs at 7.14 Å and in none at 7.18 Å. The real crystal's pattern can be another.", "It isn't an altermagnet, since a translation takes one spin's atoms to the other's, which makes the two spins' bands the same at every k-point. None of the orders that were searched is one."]}}